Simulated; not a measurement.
{"formula": "ZnSiO3", "space_group": "Ibam", "property": "infrared spectrum", "method": {"name": "r²SCAN, from the harmonic vibrations at Γ and the Born charges", "program": "dft", "known_error": "In our tests of r²SCAN on 200 measured infrared and Raman lines of 41 crystals, half of the frequencies were within 1.6% and nine in ten within 7%, soft ones worst, but no intensity was compared with a measurement."}, "notes": ["By symmetry, the optical modes are 8Ag + 10B1g + 6B2g + 6B3g, seen in Raman spectra alone; 6B1u + 8B2u + 8B3u, seen in infrared spectra alone; and 5Au, seen in neither.", "Only a few kinds of bond are examined in naming a mode's motion, so it may also stretch others.", "The lines are at their harmonic, transverse frequencies. Stability away from Γ wasn't calculated. Intensities are areas, averaged over directions and for a mole of the formula as it's written. A relative one has the largest as 100, and is null where symmetry forbids the line. Brackets give the direction of the field that is absorbed. Only the main shares of the kinetic energy are given.", "The remaining notes are on the crystal's structure and ground state.", "The gap in r²SCAN is typically 20 to 30% too narrow, by our tests."], "structure": {"cell": {"a": 9.385, "b": 9.628, "c": 5.469}, "sites": [["Zn", "8g", 0, 0.1887, 0.25], ["Si", "8j", 0.2085, 0.4179, 0], ["O", "8f", 0.3345, 0, 0.25], ["O", "8j", 0.1189, 0.2742, 0], ["O", "8j", 0.12, 0.8962, 0]], "relaxed_in": "r²SCAN", "starting_structure": "a calculated one from the Materials Project"}, "values": {"infrared_active_lines": 22, "strongest_line_cm-1": 933, "its_intensity_km_per_mol": 880, "total_intensity_km_per_mol": 3456, "highest_polar_longitudinal_frequency_cm-1": 1142, "lines": [{"frequency_cm-1": 51, "symmetry": "B2g", "relative_intensity": null, "raman_active": true, "kinetic_energy": "Zn 72%, O 25%"}, {"frequency_cm-1": 86, "symmetry": "B1u (∥ c)", "relative_intensity": 0, "raman_active": false, "kinetic_energy": "O 62%, Zn 32%"}, {"frequency_cm-1": 90, "symmetry": "B3g", "relative_intensity": null, "raman_active": true, "kinetic_energy": "Zn 67%, O 32%"}, {"frequency_cm-1": 91, "symmetry": "Ag", "relative_intensity": null, "raman_active": true, "kinetic_energy": "Zn 74%, O 16%"}, {"frequency_cm-1": 92, "symmetry": "Au", "relative_intensity": null, "raman_active": false, "kinetic_energy": "Zn 97%"}, {"frequency_cm-1": 94, "symmetry": "B2g", "relative_intensity": null, "raman_active": true, "kinetic_energy": "O 57%, Zn 24%, Si 18%"}, {"frequency_cm-1": 96, "symmetry": "B1g", "relative_intensity": null, "raman_active": true, "kinetic_energy": "O 45%, Si 32%, Zn 23%"}, {"frequency_cm-1": 127, "symmetry": "B1g", "relative_intensity": null, "raman_active": true, "kinetic_energy": "O 65%, Zn 32%"}, {"frequency_cm-1": 131, "symmetry": "B3g", "relative_intensity": null, "raman_active": true, "kinetic_energy": "Zn 91%"}, {"frequency_cm-1": 136, "symmetry": "B2u (∥ b)", "relative_intensity": 2, "raman_active": false, "kinetic_energy": "O 74%, Zn 17%"}, {"frequency_cm-1": 138, "symmetry": "B1u (∥ c)", "relative_intensity": 0, "raman_active": false, "kinetic_energy": "Zn 72%, O 25%"}, {"frequency_cm-1": 195, "symmetry": "B3u (∥ a)", "relative_intensity": 1, "raman_active": false, "kinetic_energy": "O 79%, Zn 18%"}, {"frequency_cm-1": 209, "symmetry": "B2u (∥ b)", "relative_intensity": 14, "raman_active": false, "kinetic_energy": "O 59%, Zn 34%"}, {"frequency_cm-1": 232, "symmetry": "Ag", "relative_intensity": null, "raman_active": true, "kinetic_energy": "O 66%, Si 22%"}, {"frequency_cm-1": 244, "symmetry": "B1g", "relative_intensity": null, "raman_active": true, "kinetic_energy": "Zn 56%, O 29%, Si 15%"}, {"frequency_cm-1": 247, "symmetry": "Ag", "relative_intensity": null, "raman_active": true, "kinetic_energy": "O 89%"}, {"frequency_cm-1": 256, "symmetry": "B3u (∥ a)", "relative_intensity": 13, "raman_active": false, "kinetic_energy": "O 45%, Zn 44%"}, {"frequency_cm-1": 272, "symmetry": "B1g", "relative_intensity": null, "raman_active": true, "kinetic_energy": "O 52%, Zn 47%"}, {"frequency_cm-1": 273, "symmetry": "B3u (∥ a)", "relative_intensity": 4, "raman_active": false, "kinetic_energy": "O 83%"}, {"frequency_cm-1": 282, "symmetry": "B2g", "relative_intensity": null, "raman_active": true, "kinetic_energy": "O 56%, Si 43%"}, {"frequency_cm-1": 298, "symmetry": "B1u (∥ c)", "relative_intensity": 0, "raman_active": false, "kinetic_energy": "O 35%, Si 33%, Zn 32%"}, {"frequency_cm-1": 302, "symmetry": "Au", "relative_intensity": null, "raman_active": false, "kinetic_energy": "O 90%"}, {"frequency_cm-1": 303, "symmetry": "B3g", "relative_intensity": null, "raman_active": true, "kinetic_energy": "O 73%, Zn 22%"}, {"frequency_cm-1": 307, "symmetry": "Ag", "relative_intensity": null, "raman_active": true, "kinetic_energy": "O 86%"}, {"frequency_cm-1": 331, "symmetry": "B3u (∥ a)", "relative_intensity": 1, "raman_active": false, "kinetic_energy": "Zn 70%, O 30%"}, {"frequency_cm-1": 334, "symmetry": "B1g", "relative_intensity": null, "raman_active": true, "kinetic_energy": "O 86%"}, {"frequency_cm-1": 352, "symmetry": "B2u (∥ b)", "relative_intensity": 1, "raman_active": false, "kinetic_energy": "O 98%"}, {"frequency_cm-1": 425, "symmetry": "B2u (∥ b)", "relative_intensity": 4, "raman_active": false, "kinetic_energy": "Si 53%, O 45%"}, {"frequency_cm-1": 433, "symmetry": "B2g", "relative_intensity": null, "raman_active": true, "kinetic_energy": "O 97%"}, {"frequency_cm-1": 465, "symmetry": "Au", "relative_intensity": null, "raman_active": false, "kinetic_energy": "O 96%"}, {"frequency_cm-1": 476, "symmetry": "B2u (∥ b)", "relative_intensity": 11, "raman_active": false, "kinetic_energy": "O 54%, Si 45%"}, {"frequency_cm-1": 479, "symmetry": "B3g", "relative_intensity": null, "raman_active": true, "kinetic_energy": "O 81%, Zn 15%"}, {"frequency_cm-1": 480, "symmetry": "B1g", "relative_intensity": null, "raman_active": true, "kinetic_energy": "Si 47%, O 38%, Zn 15%"}, {"frequency_cm-1": 486, "symmetry": "B1u (∥ c)", "relative_intensity": 2, "raman_active": false, "kinetic_energy": "O 92%"}, {"frequency_cm-1": 516, "symmetry": "B1u (∥ c)", "relative_intensity": 63, "raman_active": false, "kinetic_energy": "O 75%, Si 15%"}, {"frequency_cm-1": 519, "symmetry": "Ag", "relative_intensity": null, "raman_active": true, "kinetic_energy": "O 53%, Si 43%"}, {"frequency_cm-1": 525, "symmetry": "B3g", "relative_intensity": null, "raman_active": true, "kinetic_energy": "O 93%"}, {"frequency_cm-1": 529, "symmetry": "B3u (∥ a)", "relative_intensity": 0, "raman_active": false, "kinetic_energy": "O 50%, Si 40%"}, {"frequency_cm-1": 531, "symmetry": "B1g", "relative_intensity": null, "raman_active": true, "kinetic_energy": "O 52%, Si 33%, Zn 15%"}, {"frequency_cm-1": 541, "symmetry": "Au", "relative_intensity": null, "raman_active": false, "kinetic_energy": "O 100%"}, {"frequency_cm-1": 558, "symmetry": "B2g", "relative_intensity": null, "raman_active": true, "kinetic_energy": "O 88%"}, {"frequency_cm-1": 611, "symmetry": "B3u (∥ a)", "relative_intensity": 9, "raman_active": false, "kinetic_energy": "Si 51%, O 43%"}, {"frequency_cm-1": 628, "symmetry": "Ag", "relative_intensity": null, "raman_active": true, "kinetic_energy": "O 58%, Si 42%"}, {"frequency_cm-1": 767, "symmetry": "B3g", "relative_intensity": null, "raman_active": true, "kinetic_energy": "Si 89%", "motion": "stretches Si–O"}, {"frequency_cm-1": 779, "symmetry": "Au", "relative_intensity": null, "raman_active": false, "kinetic_energy": "Si 89%", "motion": "stretches Si–O"}, {"frequency_cm-1": 866, "symmetry": "B2u (∥ b)", "relative_intensity": 49, "raman_active": false, "kinetic_energy": "O 81%, Si 19%", "motion": "stretches Si–O"}, {"frequency_cm-1": 877, "symmetry": "B1g", "relative_intensity": null, "raman_active": true, "kinetic_energy": "O 80%, Si 19%", "motion": "stretches Si–O"}, {"frequency_cm-1": 933, "symmetry": "Ag", "relative_intensity": null, "raman_active": true, "kinetic_energy": "O 59%, Si 41%", "motion": "stretches Si–O"}, {"frequency_cm-1": 933, "symmetry": "B3u (∥ a)", "relative_intensity": 100, "raman_active": false, "kinetic_energy": "O 60%, Si 39%", "motion": "stretches Si–O"}, {"frequency_cm-1": 977, "symmetry": "B1g", "relative_intensity": null, "raman_active": true, "kinetic_energy": "O 65%, Si 35%", "motion": "stretches Si–O"}, {"frequency_cm-1": 985, "symmetry": "B3u (∥ a)", "relative_intensity": 1, "raman_active": false, "kinetic_energy": "O 74%, Si 25%", "motion": "stretches Si–O"}, {"frequency_cm-1": 1004, "symmetry": "Ag", "relative_intensity": null, "raman_active": true, "kinetic_energy": "O 74%, Si 26%", "motion": "stretches Si–O"}, {"frequency_cm-1": 1037, "symmetry": "B2u (∥ b)", "relative_intensity": 13, "raman_active": false, "kinetic_energy": "O 65%, Si 35%", "motion": "stretches Si–O"}, {"frequency_cm-1": 1038, "symmetry": "B2g", "relative_intensity": null, "raman_active": true, "kinetic_energy": "O 77%, Si 23%", "motion": "stretches Si–O"}, {"frequency_cm-1": 1038, "symmetry": "B1u (∥ c)", "relative_intensity": 79, "raman_active": false, "kinetic_energy": "O 77%, Si 23%", "motion": "stretches Si–O"}, {"frequency_cm-1": 1082, "symmetry": "B2u (∥ b)", "relative_intensity": 25, "raman_active": false, "kinetic_energy": "O 91%", "motion": "stretches Si–O"}, {"frequency_cm-1": 1092, "symmetry": "B1g", "relative_intensity": null, "raman_active": true, "kinetic_energy": "O 89%", "motion": "stretches Si–O"}]}, "ground_state": {"method": "r²SCAN", "program": "dft", "energy_above_hull_meV_per_atom": 39, "magnetic_order": "none"}, "notes_on_the_results": {"notes": ["The Born charges, as means over directions and each element's atoms, are 2.05 for Zn, 3.37 for Si and −1.81 for O. A line's dipole needn't follow from the mean Born charges, since their principal values run from −3.15 to −1.08 for O.", "The remaining notes are on the crystal's structure and ground state.", "Another structure of this formula, a measured one (COD 2106565) in space group C2/c, lies 11 meV per atom below the crystal."]}, "run_times": {"this_property": ["r²SCAN DFPT Γ-point phonons, permittivity and Born charges with their ground state (20 atoms, 45 k-points, further k-points of its own for the field's response): 27 s on 16 vCPUs (AMD EPYC)."]}}